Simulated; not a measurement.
{"what": "the N 1s, C 1s and O 1s XPS lines at a defect", "defect": "interstitial H", "place": "0.3 Å into the amorphous SiO₂ from interface 2, the C face, (000-1), of 4H-SiC under nitrided SiO₂", "stack": "nitrided SiO₂ on the polar faces of 4H-SiC", "series": ["XPS lines: interstitial H in a stack of nitrided SiO₂ on the polar faces of 4H-SiC, by its depth at interface 2, the C face, (000-1), of 4H-SiC under nitrided SiO₂"], "model": "The clean cell has 283 atoms and is 11.1 × 11.1 Å in the plane. It repeats 15 Å of 4H-SiC and 12 Å of amorphous SiO₂, with no vacuum. In the plane the 4H-SiC has r²SCAN's lattice constant (a = 3.078 Å). The film is one small, fully bonded network of about 2.3 g/cm³, which stands in for the glass. It has five N atoms near interface 1, but its band edges and permittivity are taken as the pure oxide's. Interface 1 has six Si–O and five Si–N bonds to the film, with one C adatom on three Si. Interface 2 has three C–Si and three C–O bonds to the film, with eight threefold N atoms in place of C. The cell is one of 48 networks that were annealed by switching bonds under a model of springs, with three H atoms on chosen sorts of site. The learned potential PET-MAD relaxed the lowest, and r²SCAN chose among eight for a low energy, a clean gap, a small field in the channel and a usual density. The cell was aged until 47 anneals and pushes with PET-MAD proposed nothing that r²SCAN put 0.01 eV lower. r²SCAN then relaxed its atoms and its period. A real interface has many local structures, and this is only one.", "method": "XPS binding energies by ΔSCF in VASP 6.6.1, with plane waves to 420 eV and PAW potentials, in the screened hybrid HSE06, the meta-GGA r²SCAN and the GGA PBEsol, each self-consistent. A binding energy is the total energy with one core electron taken from one atom, less the ground state's, with the atoms held. The valence electrons relax about the hole. The hole is spherical and has no spin, and the other core electrons are frozen, so there are no multiplets, spin–orbit splittings, satellites or widths. The structures were relaxed beforehand in our DFT code's HSE06. The runs have the one k-point (¼, ¼, ¼). The electron leaves the cell, and the hole's periodic images are removed by this study's own solution of Komsa and Pasquarello's model, with the layers' calculated optical permittivities. That leaves a lone hole at its nearest interface, with the thick layer on each side going on for ever, and with any layer of under 8.5 Å between them as it is. No layer has free carriers. The defect has the lowest form that a search found near its site, from starts that were built by rule or proposed by learned potentials. It's named as it was built, and its bonds show what it became. Only a few of the added and near atoms have a hole. Most near ones were picked for a bond to an added atom or for the largest change of their potential in our DFT code, so they aren't typical. Each charge has the spin that a search for lower electronic states found in our DFT code, and keeps it with the hole. Of the charges that stayed at the defect, those given are up to three that HSE06 has lowest as the Fermi level crosses the gap of 4H-SiC, with the one at its top, and the neutral one of a bare O vacancy. None under −4 was tried, and those over +4 only for some impurities and added protons. The defect's own images are removed by that model too, with static permittivities, and its cell is lined up with the clean stack at the far atoms. The PAW files are C, H, N, O and Si_GW. VASP's warning from BRMIX comes once, as a charged cell's run starts from neutral atoms' densities, and is harmless there. Where mixing didn't settle, a run went on by direct minimisation, and any error from FEXCP is that first try's.", "known_errors": "Against measurements, this study's HSE06 values (r²SCAN's at metals) were off on average by 0.32 eV (28.4%) in 55 shifts of atoms at interfaces or defects (with the right sign in 50 of the 51 of 0.3 eV or more), 0.33 eV (12.1%) in 16 shifts between layers (with the right sign in 16 of the 16 of 0.3 eV or more) and 0.42 eV (42% of a typical shift of 1 eV) in 38 lines counted from another element's or from a metal's Fermi level. Our marks are 25% with nine right signs in ten for each of the first two groups, and 0.5 eV for the third. By those, the first misses. Without GeO₂'s values, whose miss led us to change Ge's PAW file, the first group was 0.29 eV (26.6%) off, and the first misses. 49 more measured values have no calculated one. A measured peak's assignment to a bonding is itself often inferred, and some were measured on another shell, as Ga's and Ge's 3d. Of the shifts in the first two groups, O's 12 were 0.50 eV (32.1%) off. As a test of the frozen core, HSE06's shifts between gas molecules were set against all-electron ΔSCF in PySCF: N 1s was, on average over 5 shifts, 0.07 eV (2%) off; C 1s was, on average over 6 shifts, 0.09 eV (2%) off, mostly too large; O 1s was, on average over 15 shifts, 0.02 eV (1%) off. In r²SCAN, a cell of twice the area moved six shifts in three clean stacks by up to 0.04 eV (4% of a shift of 1 eV), and a 4 × 4 mesh of k-points by up to 0.01. A shift between two layers includes this model's interface dipole. Its error can only be judged from the band offsets, which have the functional's own error too. Over this study's defects the size checks average 0.02, 0.03 and 0.07 eV at charges 0, ±1 and ±2 (about 9, 3 and 6% of the initial-state changes), though far-reaching forms have none. At ±3 and ±4, where few have one, the correction for the defect's images averages 0.4 eV (25%). No higher charge has one, so those are the least sure. ", "notes": ["With the defect in charge −1, O233 lies 1.5 Å from its own site in the clean stack."], "conventions": "A shift is positive where the binding energy is higher, and counts from a layer's mean line in the clean stack: C 1s from that of the 4H-SiC and O 1s from that of the amorphous SiO₂. A mean line is that of the layer's regular inner atoms, with their mean initial state and the mean screening of up to three of them. A shift's initial-state part is that of the core's Kohn–Sham level in the ground state, and its final-state part is the rest, which comes from how the hole is screened. Each binding energy is calculated as a difference from the same line in a gas, and put on an absolute scale by the measured N 1s at 405.56 eV in NH₃ (as given in Huang, J. Chem. Theory Comput., 20, 7990, 2024), C 1s at 290.91 eV in CH₄ (as given in Huang, J. Chem. Theory Comput., 20, 7990, 2024) and O 1s at 539.9 eV in H₂O (as given in Huang, J. Chem. Theory Comput., 20, 7990, 2024). A shift uses no measured value. The valence edge of 4H-SiC is its bulk's, at the layer's middle in the clean stack, in each functional's own bands, and a crystal's includes spin–orbit coupling. Its distance from this cell's last filled level is our DFT code's, with r²SCAN's for PBEsol. A measurement from the Fermi level is higher by that level's height over the edge. An IAO charge is an atom's charge in our DFT code's intrinsic atomic orbitals, in HSE06, without the hole. Atoms keep their numbers in the clean stack. A depth counts from the plane that divides two layers, which an interface's own atoms can lie on either side of. Interface 1 is the Si face, (0001), of 4H-SiC under nitrided SiO₂. Interface 2 is the C face, (000-1), of 4H-SiC under nitrided SiO₂. Added atoms follow the last. A change is an atom's binding energy with the defect, less its own in the clean stack. Places in Å count from the defect's centre, with z across the layers. A size check is what a cell of twice the area, relaxed again, would add to a line's initial-state part, going by the potential at that atom in our DFT code's HSE06. The values don't include it.", "mean_lines_of_the_clean_stack": [{"line": "C 1s", "layer": "4H-SiC", "inner_atoms": 60, "of_which_a_hole_counts_in_the_mean": 1, "shift_eV": "the zero", "C 1s binding energy from the valence edge of 4H-SiC, eV": {"HSE06": 281.51, "r²SCAN": 281.8, "PBEsol": 282.26}, "standard_deviation_of_their_initial_state_shifts_in_PBEsol_eV": 0.09, "slope_of_the_layer's_initial_state_shifts_along_z_in_PBEsol_eV_per_nm": -0.12, "part of the line that is screening by the other layers, in the continuum model, eV": 0.04}, {"line": "O 1s", "layer": "amorphous SiO₂", "inner_atoms": 40, "of_which_a_hole_counts_in_the_mean": 3, "shift_eV": "the zero", "O 1s binding energy from the valence edge of 4H-SiC, eV": {"HSE06": 530.86, "r²SCAN": 531.33, "PBEsol": 531.56}, "standard_deviation_of_their_initial_state_shifts_in_PBEsol_eV": 0.13, "slope_of_the_layer's_initial_state_shifts_along_z_in_PBEsol_eV_per_nm": -0.11, "part of the line that is screening by the other layers, in the continuum model, eV": -0.16}], "the_same_atoms_in_the_clean_stack": [{"atom": "N14", "place": "1.0 Å into the 4H-SiC from interface 2", "bonds_angstrom": {"Si28": 1.78, "Si18": 1.8, "Si25": 1.802}, "bond_angles_degrees": [114, 114, 116], "iao_charge": -1.02, "N 1s binding energy from the valence edge of 4H-SiC, eV": {"HSE06": 396.21, "r²SCAN": 396.57, "PBEsol": 396.92}}, {"atom": "C10", "place": "0.8 Å into the 4H-SiC from interface 2", "bonds_angstrom": {"O233": 1.423, "Si28": 1.915, "Si23": 1.936, "Si26": 1.948}, "iao_charge": -0.55, "C 1s shift, eV": {"HSE06": 2.31, "r²SCAN": 2.29, "PBEsol": 2.21}, "parts_of_PBEsol's_shift_eV": {"initial_state": 1.97, "final_state": 0.24}}, {"atom": "O233", "place": "0.6 Å into the amorphous SiO₂ from interface 2", "bonds_angstrom": {"C10": 1.423, "Si192": 1.608}, "bond_angles_degrees": [139], "iao_charge": -0.66, "O 1s shift, eV": {"HSE06": -0.32, "r²SCAN": -0.34, "PBEsol": -0.27}, "parts_of_PBEsol's_shift_eV": {"initial_state": 0.49, "final_state": -0.76}}], "with_the_defect": [{"charge": "+1", "net_spin_moment_mu_B": 0, "Fermi levels at which our DFT code's HSE06 has it lowest of the charges that stayed at the defect, in eV over the valence edge of 4H-SiC where that layer comes nearest, in a gap of 3.13 eV": [0.0, 1.59], "place": "at interface 2", "new_bonds_angstrom": {"N14–H284": 1.02}, "atoms_with_a_hole": [{"atom": "N14", "which": "bonded to the added H", "place": "1.0 Å into the 4H-SiC from interface 2", "bonds_angstrom": {"H284": 1.025, "Si28": 1.872, "Si25": 1.919, "Si18": 1.936}, "iao_charge": -0.84, "N 1s binding energy from the valence edge of 4H-SiC, eV": {"HSE06": 398.77, "r²SCAN": 399.12, "PBEsol": 399.28}, "change_eV": {"HSE06": 2.57, "r²SCAN": 2.55, "PBEsol": 2.36}, "parts_of_PBEsol's_change_eV": {"initial_state": 2.2, "final_state": 0.16}, "size_check_eV": 0.0}, {"atom": "C10", "which": "3.0 Å from the defect's centre", "place": "0.8 Å into the 4H-SiC from interface 2", "bonds_angstrom": {"O233": 1.427, "Si28": 1.895, "Si23": 1.94, "Si26": 1.952}, "iao_charge": -0.55, "C 1s shift, eV": {"HSE06": 2.85, "r²SCAN": 2.82, "PBEsol": 2.7}, "parts_of_PBEsol's_shift_eV": {"initial_state": 2.48, "final_state": 0.22}, "change_eV": {"HSE06": 0.54, "r²SCAN": 0.53, "PBEsol": 0.48}, "parts_of_PBEsol's_change_eV": {"initial_state": 0.51, "final_state": -0.03}, "size_check_eV": 0.01}, {"atom": "O233", "which": "2.6 Å from the defect's centre", "place": "0.6 Å into the amorphous SiO₂ from interface 2", "bonds_angstrom": {"C10": 1.427, "Si192": 1.623}, "bond_angles_degrees": [135], "iao_charge": -0.67, "O 1s shift, eV": {"HSE06": 0.25, "r²SCAN": 0.22, "PBEsol": 0.25}, "parts_of_PBEsol's_shift_eV": {"initial_state": 1.08, "final_state": -0.83}, "change_eV": {"HSE06": 0.58, "r²SCAN": 0.56, "PBEsol": 0.52}, "parts_of_PBEsol's_change_eV": {"initial_state": 0.58, "final_state": -0.06}, "size_check_eV": 0.01}], "near_atoms_angstrom": {"H284": [0.0, 0.0, 0.0], "N14": [0.07, 0.03, 1.02], "O252": [1.29, -0.91, -1.26], "O271": [0.02, 1.11, -2.0], "Si28": [-1.16, 1.35, 1.52], "Si25": [-0.39, -1.76, 1.54], "Si196": [1.53, 0.64, -1.75], "Si18": [1.88, 0.47, 1.54], "O233": [-2.5, 0.46, -0.55], "O270": [2.15, 1.72, -0.67], "Si217": [1.08, -2.51, -0.96], "C10": [-2.81, 0.72, 0.82], "C4": [2.17, 2.15, 0.72], "C13": [1.0, -2.87, 0.86], "N9": [-2.05, -2.21, 1.04], "N15": [-0.77, 2.99, 0.96], "H184": [3.24, -0.74, -0.16]}, "PBEsol's initial-state changes of the near atoms' lines, with no hole, eV": {"N14 1s": 2.2, "O252 1s": 0.84, "O271 1s": 0.68, "Si28 2p": 0.74, "Si25 2p": 0.78, "Si196 2p": 0.67, "Si18 2p": 0.87, "O233 1s": 0.58, "O270 1s": 0.6, "Si217 2p": 0.61, "C10 1s": 0.51, "C4 1s": 0.61, "C13 1s": 0.57, "N9 1s": 0.55, "N15 1s": 0.54}}, {"charge": "−1", "net_spin_moment_mu_B": 0, "Fermi levels at which our DFT code's HSE06 has it lowest of the charges that stayed at the defect, in eV over the valence edge of 4H-SiC where that layer comes nearest, in a gap of 3.13 eV": [1.59, 3.13], "place": "0.2 Å into the amorphous SiO₂ from interface 2", "new_bonds_angstrom": {"C10–H284": 1.09, "Si23–O233": 1.69}, "broken_bonds_angstrom": {"C10–O233": 2.53, "Si23–C38": 2.44}, "atoms_with_a_hole": [{"atom": "N14", "which": "3.2 Å from the defect's centre", "place": "1.0 Å into the 4H-SiC from interface 2", "bonds_angstrom": {"Si28": 1.797, "Si18": 1.799, "Si25": 1.811}, "bond_angles_degrees": [113, 114, 116], "iao_charge": -1.03, "N 1s binding energy from the valence edge of 4H-SiC, eV": {"HSE06": 395.83, "r²SCAN": 396.19, "PBEsol": 396.57}, "change_eV": {"HSE06": -0.38, "r²SCAN": -0.38, "PBEsol": -0.35}, "parts_of_PBEsol's_change_eV": {"initial_state": -0.34, "final_state": -0.01}, "size_check_eV": -0.03}, {"atom": "C10", "which": "bonded to the added H", "place": "0.8 Å into the 4H-SiC from interface 2", "bonds_angstrom": {"H284": 1.092, "Si28": 1.838, "Si26": 1.856, "Si23": 1.945}, "iao_charge": -1.0, "C 1s shift, eV": {"HSE06": -0.2, "r²SCAN": -0.17, "PBEsol": -0.18}, "parts_of_PBEsol's_shift_eV": {"initial_state": -0.56, "final_state": 0.38}, "change_eV": {"HSE06": -2.51, "r²SCAN": -2.46, "PBEsol": -2.39}, "parts_of_PBEsol's_change_eV": {"initial_state": -2.53, "final_state": 0.14}, "size_check_eV": -0.01}, {"atom": "O233", "which": "2.2 Å from the defect's centre", "place": "0.9 Å into the amorphous SiO₂ from interface 2", "bonds_angstrom": {"Si192": 1.584, "Si23": 1.691}, "bond_angles_degrees": [145], "iao_charge": -0.93, "O 1s shift, eV": {"HSE06": -1.86, "r²SCAN": -1.85, "PBEsol": -1.75}, "parts_of_PBEsol's_shift_eV": {"initial_state": -1.18, "final_state": -0.57}, "change_eV": {"HSE06": -1.54, "r²SCAN": -1.51, "PBEsol": -1.48}, "parts_of_PBEsol's_change_eV": {"initial_state": -1.68, "final_state": 0.2}, "size_check_eV": -0.01}], "near_atoms_angstrom": {"H284": [0.0, 0.0, 0.0], "C10": [-0.12, -0.27, 1.05], "O233": [-0.5, -2.09, -0.65], "Si28": [1.57, 0.12, 1.69], "O242": [-1.4, 0.3, -1.82], "Si26": [-1.46, 0.89, 1.61], "Si23": [-0.61, -2.15, 1.04], "Si192": [-0.86, -1.26, -1.95], "N15": [1.91, 1.82, 1.16], "N12": [-1.08, 2.6, 1.14], "O271": [2.56, -0.21, -1.76], "O230": [0.41, -1.15, -2.93], "N14": [2.76, -1.16, 1.27], "C8": [-3.19, 0.29, 0.99], "Si29": [0.62, 3.02, 1.52], "Si206": [1.67, -0.17, -3.09], "O275": [-3.5, 0.04, -0.41]}, "PBEsol's initial-state changes of the near atoms' lines, with no hole, eV": {"C10 1s": -2.53, "O233 1s": -1.68, "Si28 2p": -0.55, "O242 1s": -0.31, "Si26 2p": -0.59, "Si23 2p": -0.06, "Si192 2p": -0.62, "N15 1s": -0.45, "N12 1s": -0.42, "O271 1s": -0.16, "O230 1s": -0.44, "N14 1s": -0.34, "C8 1s": -0.42, "Si29 2p": -0.37, "Si206 2p": -0.28, "O275 1s": -0.33}}], "agreement_of_the_functionals_on_the_changes": {"margin": 0.1, "all methods": {"on_each_atom's_sign": {"agree": 6, "disagree": 0}, "on_each_pair's_order": {"agree": 14, "disagree": 0, "too_close_to_tell": 1}}, "r²SCAN against HSE06": {"on_each_atom's_sign": {"agree": 6, "disagree": 0}, "on_each_pair's_order": {"agree": 14, "disagree": 0, "too_close_to_tell": 1}, "mean_difference": 0.005, "mean_absolute_difference_as_percent_of_the_mean_size": 1.6, "mean_absolute_difference_in_changes_between_atoms_as_percent_of_their_mean_size": 1.6}, "PBEsol against HSE06": {"on_each_atom's_sign": {"agree": 6, "disagree": 0}, "on_each_pair's_order": {"agree": 14, "disagree": 0, "too_close_to_tell": 1}, "mean_difference": -0.02, "mean_absolute_difference_as_percent_of_the_mean_size": 6.7, "mean_absolute_difference_in_changes_between_atoms_as_percent_of_their_mean_size": 6.4}}, "median minutes for one hole on 32 CPUs, with each functional starting from the last one's orbitals": {"PBEsol": 2.7, "r²SCAN": 3.5, "HSE06": 17.9}, "run_times": ["single points of the ground state in VASP, in PBEsol, then r²SCAN, then HSE06, 3 runs (283 to 284 atoms): 2,586 to 3,015 s each on 32 vCPUs (AMD EPYC).", "single points with a core hole in VASP, in PBEsol, then r²SCAN, then HSE06, 13 runs (283 to 284 atoms): 1,193 to 2,152 s each on 32 vCPUs (AMD EPYC, Intel Xeon)."]}